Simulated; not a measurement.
{"formula": "KTl2GaCl6", "space_group": "P-3m1", "property": "relaxed structure and formation energy", "method": {"name": "r²SCAN+rVV10", "program": "our DFT code"}, "notes": ["A learned potential took the relaxation's first steps, and DFT finished it. No distortion of lower symmetry was looked for, except any that an order of spins or orbitals brings, so the crystal may be unstable against one.", "The values with spin–orbit coupling rest on a further run, with no atom moved. All the others leave it out. In our tests on six compounds, our DFT code and VASP differed by 0.01 eV per atom on average in the coupling's effect on the formation energy.", "The hull is built from a list of measured and predicted phases of these elements, in the same method. Most of those were relaxed by a learned potential and then loosely by DFT, which in a few left the potential's cell as it was.", "Without spin–orbit coupling, which lowers free atoms of Tl, Pb, Bi and Po, the cohesive energy is too high.", "The formation energy is relative to bcc K, hcp Tl, α-Ga and Cl₂ molecules.", "Our list of phases has no other structure of this formula, so none was compared.", "Without spin–orbit coupling, the gap in r²SCAN+rVV10 of a halide of Tl or Pb is typically about 10% too narrow."], "structure": {"cell": {"a": 6.945, "c": 7.527}, "sites": [["K", "1a", 0, 0, 0], ["Tl", "2d", "1/3", "2/3", 0.3717], ["Ga", "1b", 0, 0, 0.5], ["Cl", "6i", 0.1614, 0.8386, 0.6823]], "relaxed_in": "r²SCAN+rVV10", "before_relaxation": {"source": "a calculated one from the Alexandria database", "space_group": "P-3m1", "cell": {"a": 7.193, "c": 7.722}, "sites": [["K", "1a", 0, 0, 0], ["Tl", "2d", "1/3", "2/3", 0.39], ["Ga", "1b", 0, 0, 0.5], ["Cl", "6i", 0.1575, 0.8425, 0.681]]}}, "values": {"formation_energy_eV_per_atom": -1.494, "energy_above_hull_meV_per_atom": 65, "cohesive_energy_eV_per_atom": 3.15, "band_gap_eV": 3.8, "gap_is_direct": false, "least_direct_gap_eV": 3.95, "density_g_per_cm3": 3.86, "volume_Å3_per_atom": 31.44, "magnetic_order": "none", "formation_energy_with_spin_orbit_eV_per_atom": -1.457, "band_gap_with_spin_orbit_eV": 3.79, "least_direct_gap_with_spin_orbit_eV": 3.95, "dimensions_of_bonding": 3, "is_polar": false, "nearest_neighbours_Å": {"Ga–Cl": 2.38, "K–Cl": 3.08, "Tl–Cl": 3.12}, "neighbours": {"K": "6 Cl at 3.08 Å", "Tl": "9 Cl (3 at 3.12 and 6 at 3.50 Å)", "Ga": "6 Cl at 2.38 Å [GaCl₆ octahedron]", "Cl": "1 Ga at 2.38 Å, 1 K at 3.08 Å and 3 Tl (1 at 3.12 and 2 at 3.50 Å)"}, "shortest_distances_of_other_pairs_Å": {"K–Ga": 3.76}, "lowest_mixture_of_other_formulas": [{"formula": "KGaCl4", "space_group": "P2_1/c", "share_of_atoms": 0.6, "formation_energy_eV_per_atom": -1.789, "structure_is_from": "the Materials Project"}, {"formula": "TlCl", "space_group": "Pm-3m", "share_of_atoms": 0.4, "formation_energy_eV_per_atom": -1.214, "structure_is_from": "the Materials Project"}], "energy_above_that_mixture_meV_per_atom": 65}, "notes_on_the_results": {"notes": ["Through its 9 Cl, Tl shares faces with 3 Tl and 3 Ga, and corners with 6 Tl. Through its 6 Cl, Ga shares faces with 6 Tl. That count leaves out K.", "No moments survive from a start with parallel spins.", "The band gap is indirect, from M to Γ. The least direct gap lies at Γ."], "on_the_method": {"known_error": "On compounds with a large volume per atom in our tests, it missed measured formation enthalpies by 0.06 eV per atom and volumes by 1.7% on average. Its competing phases and elements may have used any of our builds. Put on one zero, their energies agreed within 0.13 meV per atom in nine of ten, but about one magnetic run in fifty ended in another state."}}, "run_times": {"relaxation_and_ground_state": ["The learned potential PET-MAD, first guess at the structure, which DFT may not use (10 atoms): 12 s on 4 vCPUs (AMD EPYC).", "Our DFT code, r²SCAN+rVV10 single point, 2 runs (10 atoms): 11 s (18 k-points) and 14 s (36 k-points, spin-polarised) on 4 vCPUs (Intel Xeon).", "Our DFT code, r²SCAN+rVV10 relaxation (10 atoms, 36 k-points, 6 steps): 20 s on 4 vCPUs (Intel Xeon).", "Our DFT code, r²SCAN+rVV10 relaxation (10 atoms, 135 k-points, 2 steps): 14 s on 16 vCPUs (Intel Xeon).", "Our DFT code, r²SCAN+rVV10 single point with band energies, 2 runs (10 atoms, 36 k-points): 12 s (bands at 8 k-points) and 24 s (bands at 40 k-points) on 4 vCPUs (Intel Xeon).", "Our DFT code, r²SCAN+rVV10+SOC single point with band energies (10 atoms, 18 k-points, bands at 10 k-points): 10 s on 16 vCPUs (Intel Xeon).", "Together these used 13 vCPU-minutes."]}}